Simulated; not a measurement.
{"formula": "CaZn11", "space_group": "I4_1/amd", "property": "plasma frequency and Fermi velocity", "method": {"name": "r²SCAN", "program": "The DFT code and BoltzTraP2 26.3.1", "known_error": "In our tests on 28 metals, its plasma frequencies missed the measured ones by 13% in the median and were mostly too high, most of all in the magnets Fe and FeSn, at 1.7 and 2.6 times the measured."}, "notes": ["BoltzTraP2 interpolated the bands from 195 irreducible k-points. The sums over the Fermi surface are at 300 K, without spin–orbit coupling. The plasma frequency is Drude's, unscreened. All electrons are taken to have one mean free path λ, which isn't calculated. Correlations that make electrons heavier are left out."], "values": {"plasma_frequency_eV": 4.3, "rms_fermi_velocity_1e5_m_per_s": 8.15, "resistivity_times_mean_free_path_1e-16_ohm_m2": 23.3, "lowest_plasma_frequency_eV": 3.94, "highest_plasma_frequency_eV": 4.46, "resistivity_times_mean_free_path_along_best_axis_1e-16_ohm_m2": 21.9, "resistivity_times_mean_free_path_along_worst_axis_1e-16_ohm_m2": 26.8}, "structure": {"origin_choice": 2, "cell": {"a": 10.511, "c": 6.728}, "sites": [["Ca", "4a", 0, 0.75, 0.125], ["Zn", "4b", 0, 0.25, 0.375], ["Zn", "8d", 0, 0, 0.5], ["Zn", "32i", 0.1217, 0.0441, 0.1792]], "relaxed_in": "r²SCAN", "starting_structure": "a calculated one from the Materials Project"}, "ground_state": {"method": "r²SCAN", "program": "dft", "energy_above_hull_meV_per_atom": 3, "magnetic_order": "none"}, "notes_on_the_results": {"notes": ["The plasma frequency is 4.46 eV in the ab plane and 3.94 along c, with a root mean square of 4.30.", "The resistivity times λ is 21.9 × 10⁻¹⁶ Ω m² in the ab plane and 26.8 along c, with a harmonic mean of 23.3."]}, "run_times": {"this_property": ["r²SCAN single point with band energies, 5 runs (24 atoms, 160 k-points): from 12 s (bands at 36 k-points) to 1.8 min (bands at 320 k-points) on 16 vCPUs, summing to 4.0 min.", "BoltzTraP2, band interpolation and Boltzmann transport, 3 runs (24 atoms, 8 bands): from 6 s (36 irreducible k-points) to 12 s (195 irreducible k-points) on 4 vCPUs (AMD EPYC), summing to 27 s.", "Together these used 66 vCPU-minutes."]}}